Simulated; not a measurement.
{"formula": "Fr2KMn2F7", "space_group": "I4/mmm", "property": "magnetic ground state among collinear orders", "method": {"name": "r²SCAN+U (U = 1.7 eV on Mn)", "program": "dft", "known_error": "On oxides and halides with a U in our tests, it told rightly whether a magnet has a net moment or is an antiferromagnet in 158 of 184, missed measured ordered moments by 0.3 μB on average, and gave an order to 10 of 11 that really have none."}, "notes": ["The moments are spins alone, and a site's is that within a sphere whose radius is about 0.4 of its atom's shortest bond.", "The values with spin–orbit coupling rest on a further run, with no atom moved and the spins started along c. All the others leave it out.", "Nearly all the compounds of Fr from which the hull is built are copies of like elements' compounds, so a missing competing phase is likelier than usual.", "In our tests on five chlorides and bromides, the gap in r²SCAN with a U was up to 1.5 eV too narrow. We have tested no fluoride, whose gap may be several eV too narrow."], "caution": "Some of these results are doubtful; see the notes after them.", "values": {"magnetic_order": "antiferromagnetic", "kind_of_order_is_decided_in_this_method": true, "net_moment_μB_per_formula_unit": 0.0, "site_moments_μB": {"Mn": [4.21, -4.21]}, "with_spin_orbit": {"sizes_of_spin_moments_μB": {"Mn": 4.21}}, "without_it_on_the_same_k_points": {"sizes_of_spin_moments_μB": {"Mn": 4.21}}, "list_of_orders": [{"order": "the ground state's order (spins opposed in all of the Mn–Mn pairs at 4.15 Å, all at 4.30 Å and half at 8.21 Å)", "energy_meV_per_magnetic_atom": -23}, {"order": "spins opposed in none of the Mn–Mn pairs at 4.15 Å, all at 4.30 Å and half at 8.21 Å", "energy_meV_per_magnetic_atom": -18.7}, {"order": "spins opposed in all of the Mn–Mn pairs at 4.15 Å, half at 4.30 Å and half at 8.21 Å", "energy_meV_per_magnetic_atom": -14.8}, {"order": "spins opposed in none of the Mn–Mn pairs at 4.15 Å, half at 4.30 Å and half at 8.21 Å", "energy_meV_per_magnetic_atom": -9.6}, {"order": "parallel spins", "energy_meV_per_magnetic_atom": 0}]}, "structure": {"cell": {"a": 4.305, "c": 23.544}, "sites": [["Fr", "4e", 0, 0, 0.1839], ["K", "2a", 0, 0, 0], ["Mn", "4e", 0, 0, 0.4119], ["F", "2b", 0, 0, 0.5], ["F", "4e", 0, 0, 0.3226], ["F", "8g", 0, 0.5, 0.0857]], "relaxed_in": "r²SCAN+U (U = 1.7 eV on Mn)", "starting_structure": "a guess, made by putting other elements into another crystal's structure, with its cell estimated from like compounds, by learned potentials and a fit to DFT's volumes"}, "ground_state": {"method": "r²SCAN+U", "program": "dft", "energy_above_hull_meV_per_atom": 4}, "notes_on_the_results": {"notes": ["By their coarse meshes of k-points, the list's energies can be several meV off.", "Spins are opposed in all of the Mn–Mn pairs at 4.15 Å and in all at 4.30 Å. The pairs that F bridges at over 140° are Mn–F–Mn at 4.15 Å (180°) and 4.30 Å (177°), all opposed.", "This is the lowest state found from eight collinear starts. The list's distances and energies, per Mn, are from rougher runs with fewer k-points, on the structure relaxed from parallel spins. With the full k-points, and relaxed only where that promised a gain, this state lies 23 meV per Mn below parallel spins. Relaxing this order promised next to no gain, so its structure is the one to which the parallel start relaxed. The list leaves out further states, from −5.6 up."]}}